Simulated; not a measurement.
{"material": "amorphous SiO₂/largely crystalline HfO₂ with an oxide layer of 75% Ti and 25% Hg", "family": "dipole layers between amorphous silica and largely crystalline hafnia", "design": {"dopant": "Ti", "codopant": "Hg", "share": 25}, "added_cations_1e14_per_cm2": {"Hg": 1.81, "Ti": 5.44}, "method": "Learned potentials made this structure. NEP89 quenched the two films, and PET-MAD relaxed them, and then, with every mass set to 25 u, melted the middle of the stack at 5000 K, held it at 3200 K for 4.5 ps, cooled it to 1400 K in 9 ps and then to 100 K, and relaxed it. r²SCAN at 500 eV (PAW, Γ point, dipole correction) then relaxed it for up to 12 steps, towards 0.12 eV/Å. Atoms tagged 0 stayed where the potentials put them, and those tagged 2 moved as one body. The undoped stacks' and crystalline oxides' values were calculated beforehand in the DFT code, with the same PAW files. A threshold shift is the vacuum step of a blank, which is the same stack with a layer of HfO₂, less this stack's.", "check_against_measurements": "This method missed its check: for six elements, differences between mean shifts were 0.32 V off, where 0.25 was allowed and predicting no change gives 0.44. That supports a large change's direction, and not its size. The other quantities are unchecked. No measured shift was compared for Hg. Measured with Ti alone, in other stacks: about +0.25 V for 1 nm of its oxide (Maeng et al., Applied Physics Letters 96, 082905, 2010).", "limits": "There is no silicon channel, gate metal or fixed charge, and the layer was put at the interface by hand. The potentials have no explicit long-range electrostatics. PET-MAD's energies favour large dipoles more than r²SCAN's do, so it probably exaggerates differences between layers. The slab's free faces can set its gap. The melt's height is fixed by an assumed volume for each oxide, which the added thickness mostly repeats.", "note": "This is one small glass. Its step scatters from glass to glass by 0.6 to 1.2 V, depending on the layer, so only the mean of many is a prediction. A state's shares are as the DFT code divides it among the atoms, and another division would give other shares.", "zero_of_the_shifts": "The blank only adds HfO₂ to HfO₂, which should shift nothing, yet its vacuum step lies 0.26 ± 0.05 V from that of the stack with no layer, for an unknown cause. So the zero of these shifts is unsure by about that much, and those from the blank were mostly more negative than the measured ones.", "threshold_shift_of_all_cells_V": {"mean": -0.39, "standard_error": 0.068, "cells": 112, "mean_from_the_stack_with_no_layer": -0.12}, "r2SCAN": {"vacuum_step_hafnia_less_silica_eV": -1.928, "slab_gap_eV": 3.231, "highest_filled_state_shares": {"Si": 0.01, "O": 0.92, "Hf": 0.01, "Ti": 0.05, "Hg": 0.0}, "lowest_empty_state_shares": {"Si": 0.02, "O": 0.43, "Hf": 0.01, "Ti": 0.16, "Hg": 0.38}, "threshold_shift_V": 0.096, "largest_force_left_eV_per_angstrom": 0.092, "dopants": {"Hg": {"effective_coordination_number": 2.51, "oxygen_bond_angstrom": 2.126, "share_of_its_oxygens_on_Si": 0.8, "share_of_its_oxygens_on_Hf": 0.8}, "Ti": {"effective_coordination_number": 4.15, "oxygen_bond_angstrom": 1.866, "share_of_its_oxygens_on_Si": 0.33, "share_of_its_oxygens_on_Hf": 0.67}}, "Si_O_Si_bridges": 40, "oxygens_on_one_Si": 17, "O_O_bonds": 0}, "structure_from_the_learned_potentials": {"cell_angstrom": [10.5, 10.5, 29.0], "elements": "Si O O O O Si O Si O O O O O O O O Si O O O O Si Si O Si Si Si Si O O O O O O O O O Si O O O Si Si O O O Si O Si Si Si Si O O Si O O O O O O O Si Si O O Si Si O Si O O Hf O O O Hf O O Hf O Hf Hf Hf O O O Hf Hf Hf O O O O O O O O O O O Hf O Hf Hf O O O Hf Hf O Hf O Hf O O O O O Hf Hf O O O O O Hf O O O O Hf Hf O Hf O O O O O O O Hf Hf O O Ti O Hg Ti Ti O O Hg O O O O O O O O Ti Ti Ti O", "tags": "1111100110011010000000000111011101111111110010011001101101101011000000012121111111212112121212121221222211211111112122222122211122122111222212221111111111111111111111", "positions_angstrom": [[9.702, 8.845, 11.587], [8.39, 4.565, 10.838], [6.481, 5.511, 9.283], [0.414, 7.82, 11.234], [4.286, 0.106, 10.503], [8.188, 0.898, 6.821], [1.486, 5.811, 5.172], [5.056, 2.835, 12.214], [0.217, 5.15, 11.898], [5.612, 6.841, 7.169], [10.018, 4.666, 8.431], [3.423, 0.607, 15.148], [1.943, 1.932, 17.36], [2.063, 1.444, 7.792], [8.791, 8.934, 10.285], [3.98, 1.221, 5.844], [5.26, 0.381, 6.414], [0.76, 6.857, 7.488], [5.217, 0.581, 8.015], [10.128, 4.132, 5.925], [8.543, 2.496, 7.148], [6.962, 6.324, 7.967], [1.515, 7.2, 6.081], [6.756, 0.891, 6.009], [4.861, 9.972, 9.123], [1.142, 6.35, 11.278], [10.486, 1.375, 11.248], [2.837, 0.92, 11.164], [9.312, 0.175, 5.847], [5.918, 3.834, 11.266], [5.993, 4.098, 18.738], [9.583, 2.557, 11.895], [3.102, 7.544, 6.295], [9.013, 4.273, 18.229], [6.812, 6.355, 11.76], [7.484, 6.859, 14.838], [6.275, 9.424, 9.719], [7.902, 0.332, 16.794], [1.976, 0.132, 9.902], [10.306, 1.4, 9.588], [8.81, 4.444, 13.492], [6.85, 5.074, 10.798], [1.259, 4.335, 5.886], [4.125, 8.691, 8.43], [1.514, 5.842, 9.772], [7.865, 5.227, 7.102], [2.407, 1.551, 6.162], [0.636, 7.211, 16.281], [9.027, 4.002, 15.035], [0.943, 5.465, 8.309], [9.067, 4.085, 7.18], [7.743, 9.148, 9.113], [3.785, 2.294, 11.386], [0.387, 9.993, 7.711], [7.045, 5.915, 16.072], [5.885, 1.42, 12.588], [1.448, 0.438, 5.466], [7.649, 4.376, 15.87], [3.103, 10.456, 12.592], [7.754, 7.709, 8.4], [1.477, 1.729, 11.687], [8.077, 10.421, 8.166], [9.424, 4.181, 12.004], [2.492, 10.241, 14.114], [0.643, 8.482, 5.529], [5.111, 9.277, 6.09], [0.287, 9.986, 6.088], [4.492, 8.036, 6.973], [2.027, 2.975, 5.428], [0.948, 0.635, 8.712], [1.867, 4.512, 7.389], [9.158, 1.047, 17.706], [8.481, 9.724, 22.289], [3.764, 8.528, 17.278], [4.6, 9.717, 23.776], [7.314, 9.51, 17.441], [9.556, 0.86, 19.715], [7.569, 6.345, 20.226], [4.191, 0.908, 18.181], [9.92, 6.109, 17.6], [3.408, 2.378, 20.221], [7.388, 8.138, 18.89], [0.646, 0.962, 23.386], [0.214, 1.1, 15.757], [7.366, 0.975, 22.006], [6.883, 1.606, 16.7], [9.477, 8.03, 18.334], [5.897, 0.97, 23.4], [6.689, 7.638, 13.195], [3.238, 6.208, 22.295], [3.324, 9.92, 20.153], [1.791, 9.71, 23.814], [10.418, 6.151, 19.702], [4.6, 6.212, 23.777], [3.742, 6.273, 20.186], [1.792, 6.207, 23.814], [0.931, 0.142, 14.21], [7.045, 6.224, 23.828], [1.795, 2.709, 23.813], [0.652, 2.269, 19.681], [4.65, 4.468, 21.812], [0.648, 7.961, 23.391], [4.646, 0.965, 21.814], [0.647, 4.46, 23.39], [7.422, 2.932, 18.198], [5.769, 9.399, 19.671], [4.603, 2.72, 23.769], [4.894, 6.416, 13.724], [10.348, 4.103, 19.716], [3.956, 8.116, 19.238], [4.574, 8.205, 11.676], [2.286, 1.104, 19.296], [3.813, 3.431, 16.238], [1.742, 4.101, 16.243], [9.893, 0.974, 21.802], [6.662, 1.454, 19.389], [9.897, 7.969, 21.807], [4.65, 7.96, 21.817], [9.85, 9.724, 23.76], [5.897, 4.47, 23.402], [8.483, 6.224, 22.295], [5.108, 9.013, 13.855], [7.368, 7.972, 22.009], [7.046, 2.721, 23.822], [7.043, 9.721, 23.819], [8.64, 9.573, 20.167], [5.714, 5.503, 20.026], [8.718, 10.488, 15.4], [2.119, 0.96, 21.998], [9.851, 6.218, 23.768], [8.687, 2.744, 20.132], [8.481, 2.724, 22.291], [3.236, 9.711, 22.297], [0.706, 10.215, 19.703], [0.189, 8.217, 19.835], [6.993, 9.489, 12.337], [9.895, 4.472, 21.806], [2.124, 7.959, 22.005], [7.368, 4.477, 22.011], [2.12, 4.46, 22.0], [1.028, 4.676, 18.032], [9.854, 2.72, 23.762], [5.899, 7.967, 23.404], [3.236, 2.712, 22.292], [2.706, 5.453, 15.122], [10.201, 4.878, 15.76], [5.182, 0.615, 19.837], [9.178, 2.416, 15.146], [7.523, 1.009, 13.875], [5.269, 9.894, 12.213], [4.394, 4.917, 14.873], [5.644, 7.06, 18.732], [1.202, 10.013, 16.819], [10.162, 7.702, 14.553], [1.202, 2.668, 15.088], [2.533, 8.634, 14.495], [10.056, 10.415, 11.854], [5.471, 5.658, 16.177], [1.841, 7.922, 18.704], [4.754, 3.618, 13.605], [7.851, 6.534, 17.342], [2.405, 6.592, 12.25], [2.04, 8.473, 16.803], [3.621, 1.668, 16.595], [3.668, 7.622, 13.137], [9.009, 8.15, 12.93]]}, "structure_after_r2SCAN": {"cell_angstrom": [10.5, 10.5, 29.0], "elements": "Si O O O O Si O Si O O O O O O O O Si O O O O Si Si O Si Si Si Si O O O O O O O O O Si O O O Si Si O O O Si O Si Si Si Si O O Si O O O O O O O Si Si O O Si Si O Si O O Hf O O O Hf O O Hf O Hf Hf Hf O O O Hf Hf Hf O O O O O O O O O O O Hf O Hf Hf O O O Hf Hf O Hf O Hf O O O O O Hf Hf O O O O O Hf O O O O Hf Hf O Hf O O O O O O O Hf Hf O O Ti O Hg Ti Ti O O Hg O O O O O O O O Ti Ti Ti O", "tags": "1111100110011010000000000111011101111111110010011001101101101011000000012121111111212112121212121221222211211111112122222122211122122111222212221111111111111111111111", "positions_angstrom": [[9.651, 8.848, 11.577], [8.33, 4.512, 10.752], [6.432, 5.51, 9.256], [0.353, 7.812, 11.23], [4.264, 0.086, 10.502], [8.188, 0.898, 6.821], [1.486, 5.811, 5.172], [4.948, 2.875, 12.159], [0.164, 5.146, 11.855], [5.612, 6.841, 7.169], [10.018, 4.666, 8.431], [3.298, 0.655, 15.026], [1.81, 1.943, 17.234], [2.063, 1.444, 7.792], [8.747, 8.944, 10.284], [3.98, 1.221, 5.844], [5.26, 0.381, 6.414], [0.76, 6.857, 7.488], [5.217, 0.581, 8.015], [10.128, 4.132, 5.925], [8.543, 2.496, 7.148], [6.962, 6.324, 7.967], [1.515, 7.2, 6.081], [6.756, 0.891, 6.009], [4.861, 9.972, 9.123], [1.097, 6.355, 11.258], [10.446, 1.362, 11.23], [2.79, 0.892, 11.129], [9.312, 0.175, 5.847], [5.838, 3.862, 11.237], [5.907, 4.086, 18.599], [9.545, 2.554, 11.869], [3.102, 7.544, 6.295], [8.887, 4.23, 18.109], [6.818, 6.346, 11.72], [7.341, 6.898, 14.759], [6.267, 9.419, 9.705], [7.824, 0.292, 16.66], [1.954, 0.094, 9.887], [10.298, 1.401, 9.573], [8.689, 4.465, 13.378], [6.806, 5.068, 10.76], [1.259, 4.335, 5.886], [4.125, 8.691, 8.43], [1.511, 5.846, 9.768], [7.865, 5.227, 7.102], [2.407, 1.551, 6.162], [0.505, 7.217, 16.215], [8.889, 4.039, 14.92], [0.943, 5.465, 8.309], [9.067, 4.085, 7.18], [7.725, 9.151, 9.096], [3.712, 2.285, 11.324], [0.387, 9.993, 7.711], [6.907, 5.932, 15.973], [5.78, 1.486, 12.593], [1.448, 0.438, 5.466], [7.505, 4.394, 15.734], [3.002, 10.384, 12.53], [7.754, 7.709, 8.4], [1.437, 1.702, 11.673], [8.077, 10.421, 8.166], [9.37, 4.179, 11.924], [2.386, 10.219, 14.048], [0.643, 8.482, 5.529], [5.111, 9.277, 6.09], [0.287, 9.986, 6.088], [4.492, 8.036, 6.973], [2.027, 2.975, 5.428], [0.948, 0.635, 8.712], [1.867, 4.512, 7.389], [9.027, 1.045, 17.623], [8.352, 9.667, 22.171], [3.678, 8.474, 17.182], [4.471, 9.66, 23.657], [7.225, 9.475, 17.314], [9.434, 0.807, 19.615], [7.455, 6.294, 20.116], [4.035, 0.843, 18.035], [9.791, 6.086, 17.501], [3.308, 2.254, 20.088], [7.263, 8.126, 18.78], [0.517, 0.905, 23.268], [0.107, 1.046, 15.683], [7.236, 0.918, 21.888], [6.798, 1.566, 16.56], [9.369, 7.994, 18.26], [5.768, 0.913, 23.282], [6.605, 7.69, 13.085], [3.109, 6.151, 22.177], [3.177, 9.862, 20.04], [1.662, 9.653, 23.696], [10.322, 6.096, 19.596], [4.471, 6.154, 23.659], [3.611, 6.217, 20.073], [1.663, 6.15, 23.696], [0.823, 0.088, 14.15], [6.916, 6.166, 23.71], [1.666, 2.652, 23.695], [0.544, 2.224, 19.568], [4.521, 4.41, 21.694], [0.519, 7.903, 23.272], [4.517, 0.908, 21.696], [0.518, 4.403, 23.271], [7.311, 2.881, 18.081], [5.625, 9.381, 19.543], [4.474, 2.662, 23.651], [4.818, 6.445, 13.686], [10.223, 4.05, 19.584], [3.835, 8.064, 19.136], [4.69, 8.19, 11.706], [2.134, 1.026, 19.139], [3.674, 3.449, 16.137], [1.605, 4.083, 16.125], [9.764, 0.917, 21.684], [6.468, 1.467, 19.277], [9.768, 7.912, 21.689], [4.521, 7.902, 21.699], [9.721, 9.666, 23.642], [5.768, 4.413, 23.284], [8.354, 6.166, 22.177], [5.016, 9.08, 13.856], [7.239, 7.914, 21.891], [6.917, 2.664, 23.704], [6.914, 9.664, 23.701], [8.477, 9.554, 20.054], [5.598, 5.463, 19.9], [8.717, 10.482, 15.329], [1.99, 0.903, 21.88], [9.722, 6.161, 23.65], [8.556, 2.687, 20.015], [8.352, 2.667, 22.173], [3.107, 9.654, 22.178], [0.572, 10.157, 19.583], [0.11, 8.147, 19.728], [6.944, 9.606, 12.369], [9.766, 4.415, 21.688], [1.995, 7.902, 21.887], [7.239, 4.42, 21.893], [1.991, 4.402, 21.882], [0.895, 4.633, 17.915], [9.724, 2.663, 23.644], [5.77, 7.91, 23.286], [3.107, 2.654, 22.173], [2.563, 5.485, 15.051], [10.063, 4.885, 15.657], [5.009, 0.599, 19.713], [9.035, 2.43, 15.013], [7.514, 1.384, 13.788], [5.232, 9.996, 12.274], [4.248, 4.95, 14.809], [5.531, 7.026, 18.639], [1.169, 10.021, 16.774], [10.009, 7.722, 14.522], [1.018, 2.66, 14.987], [2.462, 8.63, 14.479], [10.012, 10.412, 11.839], [5.338, 5.664, 16.119], [1.743, 7.865, 18.59], [4.591, 3.664, 13.528], [7.729, 6.515, 17.25], [2.366, 6.62, 12.212], [1.967, 8.449, 16.668], [3.488, 1.682, 16.49], [3.634, 7.653, 13.082], [8.905, 8.151, 12.882]]}, "run_times": ["melt and quench of 2 cells with the learned potential PET-MAD, 64 runs (166 atoms): 3,304 to 5,383 s each on 4 vCPUs (AMD EPYC, Intel Xeon).", "r²SCAN relaxation, 123 runs (166 atoms): 114 to 1,283 s each on 16 vCPUs (AMD EPYC, Intel Xeon).", "HSE06 single point, 4 runs (166 atoms): 434 to 530 s each on 16 vCPUs (AMD EPYC)."]}